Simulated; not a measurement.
{"material": "amorphous Ge₂₉Sb₂₀Se₅₁", "family": "selector and phase-change alloys", "design": {"base": "Se", "second": "Sb", "second_percent": 20, "third": "Ge", "third_percent": 29, "fourth": null, "fourth_percent": 0}, "nominal_atomic_percent": {"Ge": 29.0, "Sb": 20.0, "Se": 51.0}, "method": "One cell of this glass, which learned potentials quenched from the melt and DFT then relaxed. One cell's values scatter about the glass's. The melts were cooled under a load, which was chosen to bring six trial glasses near their measured densities. So fast a quench leaves more disorder than a real glass has, and the composition may really crystallise or unmix. VASP then calculated the cells in r²SCAN+rVV10 at one k-point, without spin. A cell counts as relaxed if no force is over 0.15 eV/Å. A learned potential proposes how the ions follow a strain or a field, and directions in which it slides are pinned. That can leave one cell's modulus a fifth too high. The moduli are Voigt's averages, an upper bound. Neighbours are counted within 0.4 Å of the sum of their covalent radii but not across four-membered rings, and their means are over the atoms. The mean bond length averages each kind of bond's median. The formation energy is from the elements' crystals and molecules, whose runs had their own cutoff and k-meshes, with no correction. The electrons' responses are plain r²SCAN's. The spectrum is of independent electrons on a finer mesh, with the empty bands raised by HSE06's shift. Tauc's line is fitted where α is 100,000 to 400,000 per cm. The index is at 1550 nm, from that spectrum alone. The index leaves out the defects' absorption, below the Tauc gap or under 0.25 eV in r²SCAN. A nearly gapless cell's index can be a fifth from the others'.", "check_against_measurements": {"summary": "Against measurements on chalcogenide films and glasses, this method's mean error, and its root-mean-square error in a change, were: density 3% low and 4% (32 cases, and 1 with no value); Young's modulus 14% low and 20% (32 cases); index 7% high and 11% (18 cases); dielectric constant κ 4% high and 24% (8 cases, and 2 with no value); Tauc gap 22% low and 29% (27 cases). Over amorphous materials of all sorts, they were 1% high and 2% for 50 bond lengths, and 1% high and 13% for 53 coordination numbers. Between like materials the Tauc gap did no better than predicting no change. There were too few cases to judge dielectric constant κ. No formation energy or thermal conductivity was compared.", "properties": {"density": {"bar": "met", "least_change_taken_as_resolved": "10%"}, "Young's modulus": {"bar": "missed, with an error in a change of 20%, against a bar of 13% and 44% for predicting no change", "least_change_taken_as_resolved": "22%"}, "refractive index": {"bar": "missed, with an error in a change of 11%, against a bar of 3.5% and 22% for predicting no change", "least_change_taken_as_resolved": "13%"}, "mean bond length": {"bar": "missed, with an error in a change of 2.7% among films, against a bar of 2% and 22% for predicting no change", "least_change_taken_as_resolved": "4%"}, "mean coordination number": {"bar": "missed, with an error in a change of 13% (15% among films), against a bar of 10% and 69% for predicting no change", "least_change_taken_as_resolved": "17%"}}, "failed": {"Tauc gap, between like materials": "an error in a change of 29%, against a bar of 9% and 24% for predicting no change"}}, "atoms_in_the_cell": {"Ge": 29, "Sb": 20, "Se": 51}, "density_g_per_cm3": 4.976, "youngs_modulus_gpa": 25.516, "mean_coordination": 2.74, "mean_bond_length_angstrom": 2.54, "formation_energy_ev_per_atom": -0.126, "refractive_index": 3.967, "tauc_gap_ev": 0.585, "bulk_modulus_gpa": 18.86, "shear_modulus_gpa": 10.01, "hse06_gap_between_levels_at_gamma_ev": 0.692, "failures": ["It gave no response to a field. Its ε∞ was very uneven or far too large, as a level in the gap can make it, and is left out."], "structure_from_the_learned_potential": {"cubic_cell_side_angstrom": 14.217, "positions_angstrom": {"Ge": [[7.98, 7.836, 9.276], [10.463, 2.373, 8.112], [3.401, 2.538, 4.797], [8.83, 13.475, 7.383], [11.309, 10.477, 5.91], [8.064, 5.285, 1.227], [0.976, 1.045, 11.839], [7.149, 7.596, 6.222], [9.323, 5.064, 9.712], [0.093, 11.304, 10.101], [12.984, 8.754, 6.658], [13.566, 6.586, 13.168], [5.292, 9.372, 0.998], [13.035, 13.593, 4.062], [2.551, 4.428, 11.399], [0.304, 1.438, 4.44], [13.968, 14.1, 0.725], [13.248, 3.52, 10.485], [8.72, 8.656, 0.796], [8.81, 11.793, 13.507], [6.177, 13.295, 4.555], [3.669, 6.555, 5.283], [11.089, 9.803, 9.601], [5.722, 11.803, 1.066], [1.607, 13.016, 11.038], [8.147, 1.581, 6.06], [12.042, 2.71, 12.523], [11.223, 7.306, 3.376], [0.518, 4.74, 5.485]], "Sb": [[5.363, 13.103, 12.96], [6.771, 2.067, 14.007], [1.702, 12.835, 7.018], [6.785, 8.776, 3.139], [1.807, 11.501, 1.585], [1.359, 8.896, 10.335], [6.824, 2.84, 3.709], [1.225, 9.045, 5.667], [4.997, 1.677, 11.709], [6.979, 11.007, 11.675], [4.058, 5.279, 0.242], [0.199, 3.267, 1.209], [2.867, 2.631, 13.403], [2.991, 11.572, 12.755], [12.031, 10.646, 1.923], [2.75, 8.643, 1.547], [4.607, 6.294, 9.07], [4.066, 8.993, 4.168], [5.439, 12.077, 7.647], [8.796, 0.865, 11.082]], "Se": [[2.577, 10.406, 7.406], [0.584, 8.688, 12.807], [8.962, 3.353, 2.254], [7.268, 11.542, 5.712], [9.746, 3.089, 12.068], [3.635, 6.407, 12.146], [12.105, 11.365, 11.065], [8.037, 11.889, 1.568], [7.982, 0.407, 3.703], [1.036, 5.665, 0.653], [4.925, 0.112, 6.277], [10.49, 10.022, 13.827], [10.728, 0.289, 9.285], [6.637, 6.161, 2.928], [6.917, 6.055, 10.449], [6.713, 8.799, 13.317], [13.846, 11.604, 0.058], [2.571, 4.884, 3.89], [4.543, 12.627, 2.976], [1.44, 2.251, 6.406], [13.633, 12.263, 8.03], [13.083, 8.336, 1.944], [11.305, 12.896, 5.579], [3.721, 3.848, 9.353], [2.039, 6.908, 7.032], [5.054, 2.096, 1.688], [12.436, 6.755, 5.504], [2.199, 1.221, 3.049], [12.899, 0.431, 12.634], [12.007, 3.796, 0.362], [9.396, 8.757, 10.957], [6.239, 8.995, 8.194], [0.342, 5.478, 10.887], [12.629, 8.113, 8.954], [9.708, 6.511, 0.112], [3.029, 13.634, 9.168], [6.637, 4.664, 13.578], [3.762, 9.917, 10.949], [10.117, 9.504, 4.092], [0.161, 11.567, 3.852], [9.197, 6.769, 7.556], [0.409, 1.843, 9.64], [13.285, 3.401, 3.679], [7.166, 13.189, 9.227], [9.778, 10.625, 7.774], [11.905, 14.209, 2.072], [9.778, 13.933, 13.254], [10.56, 2.127, 5.801], [8.264, 3.103, 8.683], [5.54, 5.556, 6.603], [11.944, 4.21, 8.599]]}}, "structure_relaxed_by_dft": {"cubic_cell_side_angstrom": 14.194, "positions_angstrom": {"Ge": [[8.001, 7.66, 9.356], [10.366, 2.266, 8.11], [2.831, 2.822, 5.485], [8.927, 13.176, 7.284], [11.339, 10.32, 5.994], [8.097, 5.253, 1.462], [1.075, 1.152, 11.699], [7.282, 7.756, 6.264], [9.225, 4.837, 9.857], [0.052, 11.315, 9.987], [13.223, 8.755, 6.674], [13.533, 6.517, 12.933], [5.382, 9.362, 0.924], [13.33, 13.673, 4.588], [2.628, 4.216, 11.323], [13.769, 2.153, 4.876], [0.176, 13.916, 0.797], [13.216, 3.477, 10.34], [8.694, 8.583, 0.661], [8.787, 11.747, 13.478], [6.104, 13.196, 4.489], [3.886, 6.42, 5.131], [11.068, 9.691, 9.69], [5.656, 11.817, 0.88], [1.601, 13.027, 10.927], [8.1, 1.44, 6.015], [12.048, 2.623, 12.365], [11.345, 7.022, 3.382], [0.38, 5.619, 4.637]], "Sb": [[5.425, 13.139, 12.726], [6.684, 1.934, 0.082], [1.594, 12.843, 6.825], [7.185, 9.031, 2.911], [1.77, 11.371, 1.586], [1.318, 8.873, 10.126], [6.928, 2.913, 4.019], [1.438, 8.956, 5.267], [5.079, 2.08, 11.821], [7.018, 10.912, 11.666], [3.656, 5.363, 0.375], [0.041, 3.219, 1.325], [3.018, 2.468, 13.737], [3.038, 11.534, 12.602], [12.122, 10.597, 2.315], [2.935, 8.415, 1.383], [4.532, 6.326, 8.945], [4.14, 8.828, 3.99], [5.374, 12.086, 7.692], [8.735, 0.799, 11.072]], "Se": [[2.556, 10.435, 7.111], [0.486, 8.683, 12.563], [9.124, 3.544, 2.765], [7.267, 11.511, 5.713], [9.675, 3.037, 12.058], [3.588, 6.302, 12.16], [12.074, 11.343, 11.06], [7.959, 11.964, 1.546], [7.823, 0.423, 3.595], [0.934, 5.649, 0.708], [4.803, 0.027, 6.172], [10.432, 10.009, 13.934], [10.762, 0.291, 9.394], [6.903, 6.434, 3.15], [6.802, 5.92, 10.472], [6.737, 8.62, 13.208], [13.774, 11.504, 0.135], [3.384, 4.589, 3.755], [4.493, 12.443, 2.921], [0.651, 3.833, 6.43], [13.518, 12.273, 7.909], [13.087, 8.24, 1.983], [11.093, 12.457, 4.948], [3.511, 3.997, 9.031], [2.158, 6.839, 6.792], [4.61, 1.645, 1.554], [12.421, 6.653, 5.681], [1.657, 1.526, 3.682], [13.029, 0.435, 12.658], [11.952, 3.796, 0.182], [9.507, 8.454, 11.042], [6.368, 9.005, 8.326], [0.321, 5.432, 10.767], [12.604, 8.069, 8.939], [9.786, 6.498, 0.325], [2.963, 13.632, 8.998], [6.65, 4.542, 13.886], [3.728, 9.897, 10.742], [10.219, 9.164, 4.159], [0.286, 11.327, 3.814], [9.203, 6.701, 7.561], [0.345, 1.802, 9.412], [12.859, 4.048, 3.378], [7.215, 13.134, 9.16], [9.758, 10.527, 7.857], [12.525, 0.209, 2.339], [9.859, 13.822, 13.187], [10.511, 2.005, 5.795], [8.136, 2.941, 8.671], [5.727, 5.678, 6.601], [11.739, 4.183, 8.587]]}}, "run_times": ["melt and quench on a learned NEP in LAMMPS, and an anneal on PET-MAD-S 1.6, 6 runs (100 atoms): 732 to 831 s each on 4 vCPUs (Intel Xeon).", "r²SCAN+rVV10 relaxation in VASP, 6 runs (100 atoms): 539 to 1,952 s each on 16 vCPUs (AMD EPYC, Intel Xeon).", "r²SCAN response to a field in VASP, 4 runs (100 atoms): 1,184 to 2,328 s each on 16 vCPUs (AMD EPYC, Intel Xeon).", "r²SCAN+rVV10 force constants in VASP, 4 runs (100 atoms): 386 to 722 s each on 16 vCPUs (AMD EPYC, Intel Xeon).", "r²SCAN+rVV10 elastic constants in VASP, 6 runs (100 atoms): 698 to 1,318 s each on 16 vCPUs (AMD EPYC, Intel Xeon).", "HSE06 levels in VASP, 4 runs (100 atoms): 155 to 222 s each on 16 vCPUs (AMD EPYC, Intel Xeon).", "r²SCAN optical spectrum in VASP, 4 runs (100 atoms): 386 to 682 s each on 16 vCPUs (AMD EPYC, Intel Xeon)."]}